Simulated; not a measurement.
{"formula": "Li2CeAlH8", "space_group": "P-1", "property": "band gap", "method": {"name": "HSE06, without phonons or spin–orbit coupling", "program": "dft", "known_error": "We have no test on such magnets, and in our tests on 44 magnetic insulators of 3d metals HSE06 missed the measured gap by 0.7 eV on average."}, "notes": ["The least direct gap is taken within one spin.", "Coordinates of k are in the reciprocal axes of the conventional cell.", "The remaining notes are on the crystal's structure and ground state.", "r²SCAN leaves the 4f electron of trivalent Ce at the Fermi level, which can make an insulator a metal. A partly filled 4f shell has several states in r²SCAN, and a calculation can end in one that is up to 0.1 eV per atom above the lowest.", "r²SCAN can choose the wrong magnetic order, or give one to a crystal that really has none."], "caution": "The crystal's structure or ground state is in some doubt; see the notes after the results.", "values": {"band_gap_eV": 2.4, "gap_type": "between opposite spins", "valence_top_at": "zone-boundary point k = (0, 0, 0.5)", "conduction_bottom_at": "zone-boundary point k = (0.5, 0, 0.5)", "least_direct_gap_eV": 2.72, "least_direct_gap_at": "Γ"}, "structure": {"cell": {"a": 4.48, "b": 4.495, "c": 5.836, "alpha": 88.93, "beta": 72.38, "gamma": 86.07}, "sites": [["Li", "2i", 0.4217, 0.5181, 0.2514], ["Ce", "1a", 0, 0, 0], ["Al", "1f", 0.5, 0, 0.5], ["H", "2i", 0.174, 0.2269, 0.6198], ["H", "2i", 0.2159, 0.4856, 0.0331], ["H", "2i", 0.2822, 0.721, 0.6406], ["H", "2i", 0.4236, 0.9569, 0.2174]], "relaxed_in": "r²SCAN", "starting_structure": "a calculated one from the Alexandria database"}, "ground_state": {"method": "r²SCAN", "program": "dft", "energy_above_hull_meV_per_atom": 53, "band_gap_eV": 0.89, "magnetic_order": "ferromagnetic", "kind_of_order_is_decided_in_this_method": false}, "notes_on_the_results": {"notes": ["The valence top is in the minority spin, and the conduction bottom in the other.", "The remaining notes are on the crystal's structure and ground state.", "The magnetic order is undecided, since the lowest states are too close to rank with confidence."]}, "run_times": {"this_property": ["HSE06 single point with band energies (12 atoms, 75 k-points, bands at 12 k-points, spin-polarised): 2.5 min on 16 vCPUs (Intel Xeon)."]}}